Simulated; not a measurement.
{"formula": "C12H16Br2N2Na2O7S2", "space_group": "C2", "property": "Seebeck coefficient against doping and temperature", "of": {"carriers": "electrons"}, "method": {"name": "Boltzmann equation at a constant relaxation time, on HSE06's bands with spin–orbit coupling, as our own script fitted them to its levels and r²SCAN's", "program": "The DFT code and BoltzTraP2 26.3.1", "known_error": "In our only tests with gaps over 1 eV in r²SCAN, on three oxides and TiCoSb, whose gaps reach 2.2 eV, it fell short of all 14 measured coefficients, typically by a third. Our checks add no k-points between the lines that a note describes, so a value can occasionally be off by several times what they show, above all where many bands cross near an edge, as in a supercell."}, "notes": ["Each mass is that of one parabolic band with as many electrons and the same conductivity or Seebeck coefficient.", "The values without an axis are for grains of all orientations side by side. In so low a symmetry the axes are the conductivity's principal ones, which are found anew at each doping and temperature.", "While one sign of carrier conducts, the coefficient depends on how the relaxation time changes with energy, and not on its length. The second set of values has scattering in proportion to the density of states, which in doped crystals missed measurements by more, nearly always falling short, and sometimes had the wrong sign.", "The highest power factor is sought among the dopings of 10¹⁷ to 10²¹ per cm³ that give the coefficient the carriers' own sign, and leave the Fermi level within 0.5 eV of the gap.", "Doping only moves the Fermi level in the static crystal's bands, which is crude at 10²¹ per cm³. Phonon drag and polarons are left out, and whether the crystal can be so doped or so heated isn't calculated.", "The remaining notes are on the crystal's structure and ground state.", "The gap in r²SCAN+rVV10 is typically 20 to 30% too narrow, by our tests."], "caution": "Some of these results are doubtful; see the notes after them.", "values": {"net_doping_per_cm3": [1e+18, 1e+19, 1e+20, 1e+21], "seebeck_coefficient_microvolt_per_K": {"300 K": [-765, -567, -368, -162], "600 K": [-788, -589, -390, -184], "900 K": [-798, -599, -400, -196]}, "seebeck_coefficient_with_scattering_by_density_of_states_microvolt_per_K": {"300 K": [-782, -584, -385, -183], "600 K": [-807, -609, -410, -204], "900 K": [-813, -614, -415, -210]}, "seebeck_coefficient_by_axis_microvolt_per_K": {"best conducting": {"300 K": [-777, -578, -379, -169], "600 K": [-790, -591, -392, -185], "900 K": [-797, -599, -400, -194]}, "second": {"300 K": [null, null, null, null], "600 K": [-798, -600, -401, -195], "900 K": [-805, -607, -408, -202]}, "third": {"300 K": [-773, -574, -376, null], "600 K": [null, null, null, null], "900 K": [null, null, null, null]}}, "conductivity_over_relaxation_time_1e18_per_ohm_m_s": {"300 K": [0.0033, 0.033, 0.33, 3.3], "600 K": [0.003, 0.03, 0.3, 2.8], "900 K": [0.0025, 0.025, 0.25, 2.4]}, "conductivity_over_relaxation_time_by_axis_1e18_per_ohm_m_s": {"best conducting": {"300 K": [0.0052, 0.052, 0.53, 5.5], "600 K": [0.0049, 0.049, 0.49, 4.8], "900 K": [0.0042, 0.042, 0.41, 3.9]}, "second": {"300 K": [null, null, null, 2.3], "600 K": [0.0022, 0.022, 0.22, 2.2], "900 K": [0.002, 0.02, 0.2, 1.9]}, "third": {"300 K": [0.0023, 0.023, 0.23, null], "600 K": [null, null, null, null], "900 K": [null, null, null, null]}}, "fermi_level_above_the_conduction_band_bottom_eV": {"300 K": [-0.18, -0.12, -0.06, 0.02], "600 K": [-0.39, -0.27, -0.15, -0.02], "900 K": [-0.61, -0.43, -0.25, -0.06]}, "conductivity_mass_in_electron_masses": {"300 K": [8.5, 8.5, 8.5, 8.5], "600 K": [9.5, 9.5, 9.5, 9.9], "900 K": [11, 11, 11, 12]}, "seebeck_mass_in_electron_masses": {"300 K": [8.2, 8.2, 8.1, 6.9], "600 K": [4.9, 4.9, 4.8, 4.2], "900 K": [3.5, 3.5, 3.5, 3.1]}, "highest_power_factor_over_relaxation_time_1e10_W_per_m_K2_s": {"300 K": 9.0, "600 K": 9.7, "900 K": 9.1}, "doping_at_that_power_factor_per_cm3": {"300 K": 8e+20, "600 K": 9e+20, "900 K": 1e+21}, "seebeck_coefficient_at_that_power_factor_microvolt_per_K": {"300 K": -187, "600 K": -195, "900 K": -199}, "gap_of_these_bands_eV": 4.54}, "structure": {"cell": {"a": 10.14, "b": 6.647, "c": 14.573, "beta": 106.31}, "sites": [["Na", "4c", 0.1326, 0.0007, 0.9574], ["C", "4c", 0.0638, 0.1669, 0.3117], ["C", "4c", 0.0651, 0.073, 0.3969], ["C", "4c", 0.1849, 0.1796, 0.2848], ["C", "4c", 0.1932, 0.5042, 0.5734], ["C", "4c", 0.1926, 0.6, 0.6583], ["C", "4c", 0.1867, -0.0088, 0.4545], ["O", "2a", 0, 0.7383, 0], ["O", "4c", 0.0951, 0.1418, 0.1002], ["O", "4c", 0.1907, 0.334, 0.9203], ["O", "4c", 0.1851, 0.8179, 0.8322], ["N", "4c", 0.0789, 0.4768, 0.1583], ["H", "4c", 0.0337, 0.6457, 0.054], ["H", "4c", 0.0311, 0.227, 0.7344], ["H", "4c", -0.0299, 0.0618, 0.4167], ["H", "4c", 0.0998, 0.4382, 0.5284], ["H", "4c", 0.0994, 0.6127, 0.6806], ["H", "4c", 0.103, 0.4017, 0.8897], ["H", "4c", 0.1889, 0.9157, 0.5208], ["H", "4c", 0.2431, 0.3435, 0.8743], ["S", "4c", 0.1746, 0.2839, 0.1709], ["Br", "4c", 0.1598, 0.6704, 0.2537]], "relaxed_in": "r²SCAN+rVV10", "starting_structure": "a measured one from the Crystallography Open Database"}, "ground_state": {"method": "r²SCAN+rVV10", "program": "dft", "energy_above_hull_meV_per_atom": 292, "magnetic_order": "none"}, "notes_on_the_results": {"notes": ["The electrons are so heavy that they may hop rather than move in bands, which the calculation assumes.", "The bands are r²SCAN's, corrected by a fit to HSE06's own levels at 37 k-points. Near the edges the fit misses a point that is left out of it by about 16 meV, on average.", "The bands have a gap of 4.54 eV, against a gap of 3.52 eV in r²SCAN with spin–orbit coupling.", "The sums count the calculated bands' states within 1.2 eV of the band edges, with BoltzTraP2's limit on the Fermi function's argument (fd._FD_XMAX) set to 60. For the second set, our script finds the mean squared velocity at each energy in bins of 0.005 meV, on up to eight randomly shifted k-meshes.", "BoltzTraP2 interpolated the bands from 447 k-points that symmetry leaves distinct, and misses further points near the edges by about 2 meV. The crystal's lattice planes lie up to 14.0 Å apart, so each k-point near a band edge was put on a line of 16 across the zone, at right angles to those planes. As a check, the sums were repeated with lines of half as many, and with a Fourier series that is smoother from one line to the next, each time with other random shifts. That changes the given tables of Seebeck coefficients and conductivities by 4% or less, with a coefficient's size taken as at least 86 μV/K and at most 500. Any that it changes by over 5%, or doesn't give, is null, as is an axis's coefficient wherever its conductivity is. So is any mass or power factor that rests on one, or itself changes by over 10%, or whose best doping isn't settled.", "The remaining notes are on the crystal's structure and ground state.", "Its volume ends 8% smaller than in the measured structure from which it began. The calculation leaves out thermal and zero-point expansion."]}, "run_times": {"this_property": ["r²SCAN single point (43 atoms, 24 k-points): 23 s on 4 vCPUs (AMD EPYC).", "r²SCAN single point (43 atoms, 100 k-points): 25 s on 16 vCPUs (AMD EPYC).", "r²SCAN single point with band energies, 2 runs (43 atoms, 24 k-points): 24 s (bands at 36 k-points) and 25 s (bands at 44 k-points) on 16 vCPUs (AMD EPYC).", "r²SCAN+SOC single point with band energies, 4 runs (43 atoms, 24 k-points): from 30 s (bands at 4 k-points) to 90 s (bands at 48 k-points) on 16 vCPUs (Intel Xeon), summing to 3.8 min.", "Gaussian-process model of a hybrid's correction to the bands, 4 runs: 1 to 2 s each on 4 vCPUs (AMD EPYC), summing to 7 s.", "HSE06+SOC single point with band energies, 4 runs (43 atoms, 9 k-points, light settings): from 68 s (bands at 3 k-points) to 4.3 min (bands at 12 k-points) on 32 vCPUs, summing to 9.6 min.", "r²SCAN+SOC single point with band energies, 5 runs (43 atoms, 24 k-points): from 3.6 min (bands at 84 k-points) to 5.7 min (bands at 85 k-points) on 16 vCPUs (Intel Xeon), summing to 22 min.", "BoltzTraP2, band interpolation and Boltzmann transport, 3 runs (43 atoms, 28 bands): from 30 s (227 irreducible k-points) to 50 s (447 irreducible k-points) on 4 vCPUs, summing to 2.1 min.", "Together these used 13 vCPU-hours."]}}